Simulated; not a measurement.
{"step": "Ga–H + NH₃ → Ga–NH₂ + H₂", "site": "a dangling bond on Ga, backed by three N", "place": "0.9 Å into the Al₀.₂₅Ga₀.₇₅N from interface 1, the Ga face, (0001), of Al₀.₂₅Ga₀.₇₅N under Al₂O₃", "stack": "Al₂O₃ on Al₀.₂₅Ga₀.₇₅N(0001)", "series": ["a molecule that takes the H off one passivated site (at H159, a dangling bond on Ga, backed by three N) in a stack of Al₂O₃ on Al₀.₂₅Ga₀.₇₅N(0001), by the molecule", "X–H + NH₃ → X–NH₂ + H₂ (X is the site's own atom), at the dangling bond that H159 leaves in a stack of Al₂O₃ on Al₀.₂₅Ga₀.₇₅N(0001), and in stacks of the same bonding, by the channel's share of Al"], "model": "The clean cell has 285 atoms and is 11.5 × 11.5 Å in the plane. It repeats 13 Å of Al₀.₂₅Ga₀.₇₅N and 11 Å of amorphous Al₂O₃, with no vacuum. The cell is a periodic stack of 13 Å of Al₀.₂₅Ga₀.₇₅N(0001), at GaN's r²SCAN lattice in the plane, and 11 Å of amorphous Al₂O₃, of about 3.2 g/cm³. The alloy's Al atoms lie at random, while its band edges are those of an ordered crystal. The channel's two faces have 12 N–Al, 10 Ga–O, 4 Al–O, 3 N–H and 1 Ga–H bonds. The film has just enough oxygen to close every shell. The learned potentials NEP89 and PET-MAD melted the film and cooled it over about 110 ps, with restraints that kept the faces' chosen bonds, the layers and a small dipole, and hindered its crystallising. It was chosen from several such quenches for a clean gap and a weak field in the channel, in r²SCAN, as Al₂O₃ on GaN(0001), whose elements were then changed. r²SCAN made and undid 24 defects in it, to let it settle, and relaxed its atoms and its period. A real interface has many local structures, and this is only one model. The disorder of so small a cell leaves a built-in field of about 0.6 V/nm in the film, in HSE06, which shifts its levels with depth. The Al₂O₃ has partly ordered, following the crystal, with its O in five planes, so it is no true glass, though its band edges are taken as the glass's.", "method": "Plane-wave PAW DFT in our DFT code, with waves that fade out about a cutoff of 510 eV and end at 561, the one k-point (¼, ¼, ¼) and 0.01 eV of Gaussian smearing. A model of springs sketched routes for this step, with its possible partners and the sides from which they meet. A learned potential followed those, and proposed 2 routes. The meta-GGA r²SCAN took a single point at each one's top, and relaxed the ends of the lowest 1, with all atoms free in a fixed lattice. It ran a climbing-image nudged elastic band of five inner images on 1 of them. The screened hybrid HSE06 then relaxed that route's ends and band again. The values in the double range-separated hybrid HISS are single points on HSE06's structures. The values in r²SCAN+rVV10 and the GGA RPBE are single points on r²SCAN's structures. The periodic images of each stage's fitted dipole are removed by this study's own model of layered dielectrics. Every functional's start, top and end were solved with a search for lower electronic states. This is one step at one site of one model, and another mechanism can be lower. The energies have no vibrations, tunnelling or temperature.", "known_errors": "Against 10 measured activation energies of H₂'s reaction with dangling bonds and of the H's loss, with zero-point terms, HSE06 was 0.35 eV off on average (16% of their size). That missed our marks, but beat predicting no change between like cases. The others' mean misses were: HISS 0.36 eV (17%), r²SCAN 0.39 eV (18%). At the Si and Ge of a channel, its barriers counted from H₂ in the gas were on average 0.33 eV too low (21%), and its energies to free an H atom 0.48 eV too high (18%). Some of the measured barriers count from H₂ dissolved in the oxide, which could move that first error by 0.1 eV (6%) either way. Those are all in Si, SiGe, SiC or SiO₂, and no other material's, passivant's or step's energy was checked. In 162 cases drawn at random, a wider search from another seed found a top over 0.1 eV lower in r²SCAN for 11, by up to 1.05 eV (65% of its barrier). In 124 cases, VASP's r²SCAN barrier on the same structures differed by 0.01 eV on average (0.9%).", "notes": ["In HSE06 and r²SCAN the program warned that an end may lie above its minimum, which would make the barrier from it too low.", "In HSE06 the path dips at least 0.06 eV under its start on that side of the top, so the barrier from that dip is higher."], "conventions": "The reaction energy is the end's less the start's. Each is this route's own local minimum, with the reactants or the products side by side, and their lowest form can lie well under it. Atoms keep their numbers in the clean stack, but for added ones and the site's own H, which follow those, and z runs across the layers. Each near atom is given in one periodic image, so a bond may cross the cell's edge. An IAO charge is an atom's charge in our DFT code's intrinsic atomic orbitals.", "bonds_in_HSE06": {"broken": ["Ga144–H286", "Al199–H286", "N287–H290"], "formed": ["O180–Al199", "Al199–N287", "H286–H290"]}, "barrier_eV": {"HSE06": 0.71, "HISS": 0.68, "r²SCAN": 0.75, "r²SCAN+rVV10": 0.75, "RPBE": 0.9}, "reverse_barrier_eV": {"HSE06": 0.64, "HISS": 0.7, "r²SCAN": 0.74, "r²SCAN+rVV10": 0.74, "RPBE": 0.75}, "reaction_energy_eV": {"HSE06": 0.07, "HISS": -0.02, "r²SCAN": 0.01, "r²SCAN+rVV10": 0.01, "RPBE": 0.15}, "eV over the neutral passivated site alone and NH₃ in the gas": {"start": {"HSE06": 1.36, "HISS": 1.37, "r²SCAN": 1.14, "r²SCAN+rVV10": 0.81, "RPBE": 2.01}, "top": {"HSE06": 2.07, "HISS": 2.05, "r²SCAN": 1.89, "r²SCAN+rVV10": 1.56, "RPBE": 2.91}, "end": {"HSE06": 1.43, "HISS": 1.35, "r²SCAN": 1.15, "r²SCAN+rVV10": 0.83, "RPBE": 2.16}}, "agreement_of_the_functionals": {"spread_of_the_barrier": "0.22 eV, or 31% of HSE06's barrier", "all_give_the_reaction_energy_one_sign": false}, "paths": {"HSE06": {"distance_along_it_angstrom": [0.0, 1.42, 2.5, 3.51, 4.51, 5.68, 7.09], "uncorrected_energy_eV": [0.0, -0.06, 0.24, 0.36, 0.71, 0.43, 0.07], "lengths_angstrom": {"Ga144–H286": [1.71, 2.22, 2.88, 3.24, 3.22, 3.35, 3.21], "Ga144–N287": [2.07, 1.97, 1.95, 1.95, 1.88, 1.87, 1.91], "O180–Al199": [2.69, 2.51, 2.55, 2.59, 2.54, 2.41, 2.26], "Al199–H286": [1.86, 2.89, 2.9, 2.66, 2.72, 2.93, 3.07], "Al199–N287": [3.46, 3.45, 3.43, 3.31, 3.12, 2.7, 2.07], "H286–H290": [1.96, 2.33, 2.22, 1.73, 0.91, 0.75, 0.75], "N287–H290": [1.01, 1.02, 1.02, 1.02, 1.39, 1.98, 2.3]}}, "r²SCAN": {"distance_along_it_angstrom": [0.0, 1.15, 2.3, 3.32, 4.32, 5.33, 6.35], "uncorrected_energy_eV": [0.0, 0.01, 0.1, 0.75, 0.44, 0.25, 0.01], "lengths_angstrom": {"Ga144–H286": [1.7, 1.94, 2.51, 2.73, 3.07, 3.23, 3.09], "Ga144–N287": [2.07, 1.99, 1.97, 1.89, 1.87, 1.89, 1.91], "O180–Al199": [2.72, 2.56, 2.51, 2.51, 2.45, 2.34, 2.26], "Al199–H286": [1.85, 2.76, 2.93, 2.84, 2.82, 3.05, 3.02], "Al199–N287": [3.46, 3.49, 3.36, 3.21, 3.01, 2.46, 2.08], "H286–H290": [1.97, 2.3, 1.92, 0.93, 0.74, 0.74, 0.74], "N287–H290": [1.01, 1.02, 1.01, 1.37, 1.93, 2.07, 2.34]}}}, "hydrogen's_vibrations_in_r²SCAN": {"moving_atoms_with_all_others_held": ["H286", "H290"], "harmonic_modes_per_cm": {"start": [717, 1092, 1218, 1283, 1642, 3268], "top": ["542i", 596, 904, 1414, 1516, 1945], "end": [340, 434, 492, 897, 908, 4305]}, "zero_point_energy_to_add_eV": {"barrier": {"H": -0.176, "D": -0.125}, "reverse_barrier": {"H": -0.062, "D": -0.044}, "reaction_energy": {"H": -0.114, "D": -0.081}}}, "rates": {"about": "Estimates as (kT/h) exp(−barrier/kT), with any zero-point term above, and with no entropy or tunnelling. They are for atoms that already lie as at that end, so the supply of a reactant isn't in them. A barrier under 0.15 eV has none, nor has a path with no top between its ends, or an end that is held or that lies over a dip. The isotope ratio is from the harmonic partition functions of the modes above. An error of 0.1 eV is a factor of 18 at 125 °C, and of 6 at 400 °C.", "forward at 125 °C": {"log10_per_second": {"HSE06": 6.2, "HISS": 6.5, "r²SCAN": 5.7, "r²SCAN+rVV10": 5.7, "RPBE": 3.8}, "spread_in_decades": 2.7, "rate_over_that_with_D_for_every_moving_H": 4.4}, "forward at 400 °C": {"log10_per_second": {"HSE06": 9.1, "HISS": 9.4, "r²SCAN": 8.8, "r²SCAN+rVV10": 8.8, "RPBE": 7.7}, "spread_in_decades": 1.7, "rate_over_that_with_D_for_every_moving_H": 2.5}, "reverse at 125 °C": {"log10_per_second": {"HSE06": 5.6, "HISS": 4.8, "r²SCAN": 4.3, "r²SCAN+rVV10": 4.3, "RPBE": 4.2}, "spread_in_decades": 1.4, "rate_over_that_with_D_for_every_moving_H": 2.6}, "reverse at 400 °C": {"log10_per_second": {"HSE06": 8.8, "HISS": 8.4, "r²SCAN": 8.1, "r²SCAN+rVV10": 8.1, "RPBE": 8.0}, "spread_in_decades": 0.8, "rate_over_that_with_D_for_every_moving_H": 2.2}}, "electrons_in_HSE06": {"gap of Al₀.₂₅Ga₀.₇₅N, eV": 3.71, "start": {"iao_charges": {"H286": -0.25, "N287": -0.74, "H288": 0.3, "H289": 0.31, "H290": 0.29, "Ga144": 0.81}, "localised orbitals over the valence edge of Al₀.₂₅Ga₀.₇₅N": [{"eV": 0.28, "spin": "both", "filling": 1.0, "largest_shares": {"H286": 0.29, "N130": 0.21, "N287": 0.08, "O163": 0.06}}]}, "top": {"iao_charges": {"H286": -0.17, "N287": -0.78, "H288": 0.29, "H289": 0.3, "H290": 0.19, "Ga144": 0.88}, "localised orbitals over the valence edge of Al₀.₂₅Ga₀.₇₅N": [{"eV": 0.35, "spin": "both", "filling": 1.0, "largest_shares": {"N287": 0.28, "H286": 0.2, "O151": 0.08, "H290": 0.07}}]}, "end": {"iao_charges": {"H286": 0.04, "N287": -0.79, "H288": 0.29, "H289": 0.3, "H290": 0.02, "Ga144": 0.88}}}, "ends_in_HSE06": {"start": [{"atom": "H286", "bonds_angstrom": {"Ga144": 1.714, "Al199": 1.859}, "bond_angles_degrees": [136.5]}, {"atom": "N287", "bonds_angstrom": {"H290": 1.013, "H288": 1.017, "H289": 1.024, "Ga144": 2.068}, "bond_angles_degrees": [100.2, 104.6, 107.5, 110.2, 111.5, 121.5]}, {"atom": "H288", "bonds_angstrom": {"N287": 1.017}}, {"atom": "H289", "bonds_angstrom": {"N287": 1.024}}, {"atom": "H290", "bonds_angstrom": {"N287": 1.013}}, {"atom": "Ga144", "bonds_angstrom": {"H286": 1.714, "N135": 1.971, "N126": 2.031, "N130": 2.065, "N287": 2.068}}], "end": [{"atom": "H286", "bonds_angstrom": {"H290": 0.748}}, {"atom": "N287", "bonds_angstrom": {"H289": 1.012, "H288": 1.016, "Ga144": 1.906, "Al199": 2.072}, "bond_angles_degrees": [103.9, 104.6, 106.8, 107.2, 109.8, 122.8]}, {"atom": "H288", "bonds_angstrom": {"N287": 1.016}}, {"atom": "H289", "bonds_angstrom": {"N287": 1.012}}, {"atom": "H290", "bonds_angstrom": {"H286": 0.748}}, {"atom": "Ga144", "bonds_angstrom": {"N287": 1.906, "N130": 1.942, "N135": 1.952, "N126": 1.956}, "bond_angles_degrees": [98.5, 101.8, 110.8, 114.4, 114.6, 115.5]}]}, "near_atoms_in_HSE06_angstrom": {"start": {"H290": [-1.25, -0.25, 0.39], "H286": [-0.24, 0.97, -0.77], "N287": [-1.51, -0.92, -0.32], "H289": [-0.85, -1.69, -0.21], "O272": [-0.73, 0.84, 1.54], "Al186": [0.75, -0.06, 2.13], "H288": [-2.44, -1.29, -0.13], "Ga144": [-1.12, 0.18, -2.02], "O176": [0.45, -1.77, 1.91], "Al199": [-0.57, 2.32, 0.46], "O151": [2.18, -1.25, -0.19], "O163": [1.08, 2.68, -0.32], "Ga136": [1.96, -0.67, -2.0], "N135": [0.21, -1.09, -2.73], "O165": [0.07, -3.08, -0.38], "O225": [2.5, 0.3, 1.9], "Al275": [1.56, -2.82, 0.77], "Al148": [0.99, 2.44, -2.13], "Al271": [-2.4, 0.64, 2.32], "N130": [-0.69, 2.01, -2.89], "O160": [-2.11, 2.83, -0.43], "Ga150": [-0.26, -2.89, -2.23], "N126": [-2.98, -0.26, -2.69], "O171": [-3.85, -0.13, 1.66], "O232": [-2.06, -3.39, 1.57], "O162": [-3.86, -2.08, -0.47], "O180": [-2.82, 2.43, 1.94], "Al211": [-0.89, -4.36, 0.38], "Al147": [-3.46, -2.04, -2.21], "Al279": [-3.74, 2.88, 0.44], "Ga140": [-4.33, 1.03, -2.16], "O155": [-4.69, 1.51, -0.32], "Al228": [-4.96, -1.19, 0.72], "Al200": [-3.77, -3.69, 0.52]}, "top, those over 0.1 Å from the start": {"H290": [0.0, 0.0, 0.0], "H286": [0.85, 0.25, 0.19], "N287": [-1.24, -0.42, -0.48], "H289": [-1.06, -1.41, -0.37], "O272": [-0.82, 0.99, 1.64], "Al186": [0.76, 0.04, 1.95], "H288": [-2.1, -0.22, 0.01], "Ga144": [-1.21, 0.11, -2.28], "Al199": [-0.69, 2.45, 0.62], "O151": [2.32, -1.37, -0.23], "O163": [0.92, 2.59, -0.31], "N130": [-0.7, 1.93, -2.81], "N126": [-3.05, -0.29, -2.78], "O162": [-3.73, -2.01, -0.46], "O180": [-2.84, 2.53, 1.96]}, "end, those over 0.1 Å from the start": {"H290": [0.76, 0.54, 0.06], "H286": [0.93, -0.19, 0.06], "N287": [-1.5, 0.53, -0.41], "H289": [-1.15, -0.29, 0.06], "O272": [-0.68, 0.89, 1.88], "Al186": [0.79, -0.06, 2.22], "H288": [-2.5, 0.47, -0.29], "Ga144": [-1.21, 0.27, -2.28], "Al199": [-0.87, 2.24, 0.59], "O151": [2.33, -1.36, -0.23], "O163": [0.91, 2.52, -0.32], "O165": [0.05, -2.96, -0.35], "O160": [-2.2, 3.1, -0.43], "O162": [-3.68, -1.99, -0.45], "O180": [-2.74, 2.39, 1.85], "Al228": [-4.86, -1.18, 0.68], "Al200": [-3.69, -3.62, 0.51]}}, "run_times": ["r²SCAN relaxation in our DFT code (285 atoms): 55 s on 16 vCPUs (AMD EPYC).", "r²SCAN single point with a search for lower states in our DFT code, 4 runs (285 to 289 atoms): 111 to 202 s each on 16 vCPUs (AMD EPYC).", "sketches of the reaction's routes from a model of springs: 4 s on 2 vCPUs (AMD EPYC).", "searches for saddles and their ends with a learned potential, and not DFT (289 atoms): 170 s on one shared H100.", "r²SCAN single point in our DFT code, 2 runs (289 atoms): 95 to 127 s each on 16 vCPUs (Intel Xeon).", "r²SCAN relaxation of a reaction's end in our DFT code, 2 runs (289 atoms): 109 to 134 s each on 16 vCPUs (AMD EPYC).", "r²SCAN elastic band in our DFT code (289 atoms): 1,416 s on 16 vCPUs (AMD EPYC).", "HSE06 relaxation in our DFT code (285 atoms): 322 s on 16 vCPUs (AMD EPYC).", "HSE06 single point with a search for lower states in our DFT code (285 atoms): 36 s on one H200.", "HSE06 relaxation of a reaction's end in our DFT code, 2 runs (289 atoms): 455 to 580 s each on 16 vCPUs (Intel Xeon, Intel Xeon 6975P-C).", "HSE06 elastic band in our DFT code (289 atoms): 4,253 s on 32 vCPUs (AMD EPYC).", "HSE06 single point with a search for lower states in our DFT code, 3 runs (289 atoms): 654 to 1,211 s each on 32 vCPUs (AMD EPYC, Intel Xeon).", "HISS single point with a search for lower states in our DFT code, 3 runs (289 atoms): 720 to 882 s each on 32 vCPUs (AMD EPYC, Intel Xeon).", "HISS single point with a search for lower states in our DFT code (285 atoms): 59 s on one H200.", "RPBE single point with a search for lower states in our DFT code, 4 runs (285 to 289 atoms): 95 to 128 s each on 16 vCPUs (AMD EPYC).", "r²SCAN+rVV10 single point with a search for lower states in our DFT code, 4 runs (285 to 289 atoms): 120 to 255 s each on 16 vCPUs (AMD EPYC, AMD EPYC 9755, Intel Xeon).", "r²SCAN displacements of hydrogen in our DFT code, 3 runs (289 atoms): 341 to 1,202 s each on 16 vCPUs (AMD EPYC, Intel Xeon, Intel Xeon Platinum 8488C)."]}